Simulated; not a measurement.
{"formula": "K3ScV2O8", "space_group": "P-3m1", "property": "infrared spectrum", "method": {"name": "r²SCAN, from the harmonic vibrations at Γ and the Born charges", "program": "dft", "known_error": "In our tests of r²SCAN on 200 measured infrared and Raman lines of 41 crystals, half of the frequencies were within 1.6% and nine in ten within 7%, soft ones worst, but no intensity was compared with a measurement."}, "notes": ["By symmetry, the optical modes are 5A1g + 6Eg, seen in Raman spectra alone; 6A2u + 7Eu, seen in infrared spectra alone; and A1u + A2g, seen in neither.", "Only a few kinds of bond are examined in naming a mode's motion, so it may also stretch others.", "The lines are at their harmonic, transverse frequencies. Stability away from Γ wasn't calculated. Intensities are areas, averaged over directions and for a mole of the formula as it's written. A relative one has the largest as 100, and is null where symmetry forbids the line. Brackets give the direction of the field that is absorbed. Only the main shares of the kinetic energy are given.", "The remaining notes are on the crystal's structure and ground state.", "In a chromate or an alkali metal's vanadate, the gap in r²SCAN can be too wide, as four were by 15 to 23% in our tests."], "structure": {"cell": {"a": 5.755, "c": 7.422}, "sites": [["K", "1a", 0, 0, 0], ["K", "2d", "1/3", "2/3", 0.317], ["Sc", "1b", 0, 0, 0.5], ["V", "2d", "1/3", "2/3", 0.7502], ["O", "2d", "1/3", "2/3", 0.9718], ["O", "6i", 0.1704, 0.8296, 0.6681]], "relaxed_in": "r²SCAN", "starting_structure": "a measured one from the Crystallography Open Database"}, "values": {"infrared_active_lines": 13, "strongest_line_cm-1": 754, "its_intensity_km_per_mol": 6129, "total_intensity_km_per_mol": 12959, "highest_polar_longitudinal_frequency_cm-1": 1011, "lines": [{"frequency_cm-1": 50, "symmetry": "Eu (⊥ c)", "relative_intensity": 1, "raman_active": false, "kinetic_energy": "K 76%, O 20%"}, {"frequency_cm-1": 56, "symmetry": "Eg", "relative_intensity": null, "raman_active": true, "kinetic_energy": "O 77%", "motion": "turns VO₄ groups"}, {"frequency_cm-1": 119, "symmetry": "Eu (⊥ c)", "relative_intensity": 0, "raman_active": false, "kinetic_energy": "O 80%, K 19%", "motion": "turns VO₄ groups"}, {"frequency_cm-1": 119, "symmetry": "A2u (∥ c)", "relative_intensity": 2, "raman_active": false, "kinetic_energy": "K 91%"}, {"frequency_cm-1": 121, "symmetry": "A2g", "relative_intensity": null, "raman_active": false, "kinetic_energy": "O 100%", "motion": "turns VO₄ groups"}, {"frequency_cm-1": 129, "symmetry": "A1g", "relative_intensity": null, "raman_active": true, "kinetic_energy": "K 78%, V 15%"}, {"frequency_cm-1": 141, "symmetry": "Eg", "relative_intensity": null, "raman_active": true, "kinetic_energy": "K 59%, O 36%"}, {"frequency_cm-1": 158, "symmetry": "Eu (⊥ c)", "relative_intensity": 6, "raman_active": false, "kinetic_energy": "K 72%, O 19%"}, {"frequency_cm-1": 170, "symmetry": "A2u (∥ c)", "relative_intensity": 2, "raman_active": false, "kinetic_energy": "K 74%"}, {"frequency_cm-1": 171, "symmetry": "A1u", "relative_intensity": null, "raman_active": false, "kinetic_energy": "O 100%", "motion": "turns VO₄ groups"}, {"frequency_cm-1": 173, "symmetry": "Eg", "relative_intensity": null, "raman_active": true, "kinetic_energy": "O 50%, K 29%, V 21%", "motion": "shifts VO₄ groups"}, {"frequency_cm-1": 228, "symmetry": "A1g", "relative_intensity": null, "raman_active": true, "kinetic_energy": "V 40%, O 40%, K 20%", "motion": "shifts VO₄ groups"}, {"frequency_cm-1": 263, "symmetry": "Eu (⊥ c)", "relative_intensity": 32, "raman_active": false, "kinetic_energy": "Sc 75%, O 22%"}, {"frequency_cm-1": 313, "symmetry": "A2u (∥ c)", "relative_intensity": 6, "raman_active": false, "kinetic_energy": "Sc 60%, V 22%, O 15%"}, {"frequency_cm-1": 320, "symmetry": "Eu (⊥ c)", "relative_intensity": 11, "raman_active": false, "kinetic_energy": "O 94%", "motion": "bends VO₄ groups"}, {"frequency_cm-1": 351, "symmetry": "Eg", "relative_intensity": null, "raman_active": true, "kinetic_energy": "O 98%", "motion": "bends VO₄ groups"}, {"frequency_cm-1": 386, "symmetry": "Eg", "relative_intensity": null, "raman_active": true, "kinetic_energy": "O 72%, V 28%", "motion": "bends VO₄ groups"}, {"frequency_cm-1": 387, "symmetry": "A1g", "relative_intensity": null, "raman_active": true, "kinetic_energy": "O 85%", "motion": "bends VO₄ groups"}, {"frequency_cm-1": 388, "symmetry": "Eu (⊥ c)", "relative_intensity": 1, "raman_active": false, "kinetic_energy": "O 68%, V 28%", "motion": "bends VO₄ groups"}, {"frequency_cm-1": 390, "symmetry": "A2u (∥ c)", "relative_intensity": 6, "raman_active": false, "kinetic_energy": "O 67%, Sc 19%", "motion": "bends VO₄ groups"}, {"frequency_cm-1": 745, "symmetry": "Eg", "relative_intensity": null, "raman_active": true, "kinetic_energy": "O 66%, V 33%", "motion": "stretches V–O antisymmetrically"}, {"frequency_cm-1": 754, "symmetry": "Eu (⊥ c)", "relative_intensity": 100, "raman_active": false, "kinetic_energy": "O 64%, V 35%", "motion": "stretches V–O antisymmetrically"}, {"frequency_cm-1": 838, "symmetry": "A2u (∥ c)", "relative_intensity": 30, "raman_active": false, "kinetic_energy": "O 84%, V 15%", "motion": "stretches V–O"}, {"frequency_cm-1": 911, "symmetry": "A1g", "relative_intensity": null, "raman_active": true, "kinetic_energy": "O 99%", "motion": "stretches V–O symmetrically"}, {"frequency_cm-1": 951, "symmetry": "A2u (∥ c)", "relative_intensity": 13, "raman_active": false, "kinetic_energy": "O 82%, V 17%", "motion": "stretches V–O"}, {"frequency_cm-1": 969, "symmetry": "A1g", "relative_intensity": null, "raman_active": true, "kinetic_energy": "O 70%, V 30%", "motion": "stretches V–O antisymmetrically"}]}, "ground_state": {"method": "r²SCAN", "program": "dft", "energy_above_hull_meV_per_atom": 0, "magnetic_order": "none"}, "notes_on_the_results": {"notes": ["The Born charges, as means over directions and each element's atoms, are 1.19 for K, 5.16 for Sc, 3.72 for V and −2.02 for O. A line's dipole needn't follow from the mean Born charges, since their principal values run from −4.39 to −0.72 for O."]}, "run_times": {"this_property": ["r²SCAN DFPT Γ-point phonons, permittivity and Born charges with their ground state (14 atoms, 48 k-points, further k-points of its own for the field's response): 21 s on 16 vCPUs (AMD EPYC)."]}}